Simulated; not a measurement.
{"formula": "Sr4GeBi", "space_group": "C2/c", "property": "band gap", "method": {"name": "HSE06, without phonons or spin–orbit coupling", "program": "dft", "known_error": "In our tests HSE06 closed several narrow gaps, of up to 0.3 eV, and an optical one of 0.75 eV. A zero can also be false where the real crystal has a lower symmetry."}, "caution": "The crystal's structure or ground state is in some doubt; see the notes after the results.", "values": {"band_gap_eV": 0.0}, "structure": {"cell": {"a": 10.284, "b": 14.734, "c": 7.339, "beta": 122.61}, "sites": [["Sr", "8f", 0.1163, 0.1745, 0.0952], ["Sr", "8f", 0.2092, 0.4385, 0.2835], ["Ge", "4e", 0, 0.9984, 0.25], ["Bi", "4e", 0, 0.636, 0.25]], "relaxed_in": "r²SCAN", "starting_structure": "a calculated one from the Alexandria database"}, "ground_state": {"method": "r²SCAN", "program": "dft", "energy_above_hull_meV_per_atom": 86, "band_gap_eV": 0.0, "band_gap_with_spin_orbit_eV": 0.0, "magnetic_order": "ferromagnetic", "kind_of_order_is_decided_in_this_method": false}, "notes_on_the_results": {"notes": ["Neither spin has a gap at the Fermi level in HSE06.", "The remaining notes are on the crystal's structure and ground state.", "The magnetic order is undecided, since no order with opposed spins was tried. DFT often gives a metal weak moments that the real one lacks, so this one's may not be real."]}, "run_times": {"this_property": ["HSE06 single point with band energies (12 atoms, 36 k-points, bands at 8 k-points, spin-polarised): 50 s on 32 vCPUs (AMD EPYC)."]}}